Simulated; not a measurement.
{"material": "I4/mmm TiH₂(101) on Pnma Ir₂Si(001)", "family": "joints between two conductors", "design": {"substrate": "Ir2Si", "film": "TiH2", "fit": 1}, "method": "One abrupt interface between two stoichiometric slabs in vacuum, at 0 K, with the film strained to the substrate. Indices are on the axes of each space group's standard setting. Each crystal was relaxed beforehand in r²SCAN+rVV10 in VASP. The learned potential PET-MAD ranked its faces and endings, and with D3 chose the arrangement, and but for magnetic metals and some other magnets set the film's thinning and inner displacements and each slab's far face, which DFT holds as they are. r²SCAN+rVV10 in our DFT code (PAW, 480 eV, dipole correction) relaxed up to 6 Å on each side of the interface, and the same atoms of each slab alone, for up to three pairs of endings. The values are those of the pair with the highest work of separation less the cost of its two cuts, which is the potential's less what the bare slabs gain in DFT.", "check_against_measurements": {"summary": "The works were compared with published values for 30 pairs. The 6 pairs of solid elements, whose values rest on estimated surface energies, were 0.27 J/m² off (root mean square), but the 24 of a metal on a carbide, nitride or boride, mostly measured as liquid drops and then raised by 28% (the median by which the solid metals' calculated surface energies exceed their liquids' measured surface tensions), were 1.3 J/m² too high on average, and their differences hardly beat predicting none (1.15 against 1.26 J/m²). The work functions of 41 faces, nearly all of elements, were 0.31 eV off, and 0.11 eV too low on average. Works between other compounds, and the distance, are unchecked. About a fifth of the library was added after this comparison: most of its magnets, ordered alloys and semimetals, every crystal of over 24 atoms, and those with Pr, Nd or a noble gas.", "properties": {"work of separation": {"bar": "missed, with an error in a change of 1.18 J/m², against a bar of 0.45 and 1.44 for predicting no change", "least_change_taken_as_resolved": "1.45 J/m²"}, "contact potential": {"bar": "missed, with an error in a change of 0.41 eV, against a bar of 0.30 and 0.82 for predicting no change", "least_change_taken_as_resolved": "0.45 eV"}}}, "warnings": ["Nothing tests how far the two crystals would react in time, or whether this interface could be grown. Other faces, endings or oxygen contents can give very different values."], "caution": "Some of these results are doubtful; see the notes after them.", "substrate": {"formula": "Ir2Si", "space_group": "Pnma", "lattice_lengths_A": [5.265, 3.976, 7.646], "face": "(001)", "cells_in_the_ending": 1, "outer_planes_before_relaxing": "IrSi, Ir at 1.0 Å, Ir at 1.7 Å, IrSi at 2.6 Å", "on_the_relaxed_bare_face": "each element's outermost atom lies at a depth of 0.0 Å for Ir and 0.1 Å for Si", "bare_work_function_eV": 5.1}, "film": {"formula": "TiH2", "space_group": "I4/mmm", "lattice_lengths_A": [3.194, 3.194, 4.168], "face": "(101)", "cells_in_the_ending": 1, "outer_planes_before_relaxing": "H, Ti at 0.6 Å, H at 1.3 Å, H at 2.5 Å", "on_the_relaxed_bare_face": "each element's outermost atom lies at a depth of 0.0 Å for H and 0.8 Å for Ti", "note": "The lattice lengths are the unstrained crystal's, and the bare levels the strained film's.", "bare_work_function_eV": 4.14}, "fit": "10 cells of TiH₂(101) on 4 of Ir₂Si(001), with [10-1] along [100], in 83.7 Å² and 216 atoms; the film is strained by +0.3% and −0.4% in the plane and −0.1% along its normal", "values": {"work_of_separation_J_per_m2": 3.14, "shortest_distance_across_A": 1.72, "contact_potential_eV": -0.96}, "standard_errors": {}, "definitions": {"work_of_separation_J_per_m2": "The energy to part the interface into two relaxed slabs, with the film still strained.", "shortest_distance_across_A": "The shortest distance between an atom of the substrate and one of the film.", "contact_potential_eV": "The film's work function less the substrate's, on the bare faces that join."}, "search": ["the learned potential PET-MAD, with D3's dispersion, relaxed 32 placings, and has a work of separation of 3.24 J/m² for this one", "Ir₂Si ends, before relaxing and in one cell of its face, in IrSi, Ir at 1.0 Å, Ir at 1.7 Å, IrSi at 2.6 Å", "TiH₂ ends, before relaxing and in one cell of its face, in H, Ti at 0.6 Å, H at 1.3 Å, H at 2.5 Å"], "other_endings": [], "bonding": "shortest distance across 1.72 Å (H–Ir, the film's atom first); contacts within 1.17 times their covalent radii and 0.7 Å of both atoms' shortest: H–Ir 3.6 per nm² at 1.72–1.74 Å, Ti–Ir 11.9 per nm² at 2.55–3.08 Å, Ti–Si 11.9 per nm² at 2.69–3.13 Å", "structure": {"cell_A": [[0.0, 5.265, 0.0], [-15.906, 0.0, 0.0], [0.0, 0.0, 38.4]], "symbols": "Ir Si Ir Ir Si Ir Ir Si Ir Ir Si Ir Ir Si Ir Ir Si Ir Ir Si Ir Ir Si Ir Ir Si Ir Ir Si Ir Ir Si Ir Ir Si Ir Ir Si Ir Ir Si Ir Ir Si Ir Ir Si Ir Ir Si Ir Ir Si Ir Ir Si Ir Ir Si Ir Ir Si Ir Ir Si Ir Ir Si Ir Ir Si Ir Ir Si Ir Ir Si Ir Ir Si Ir Ir Si Ir Ir Si Ir Ir Si Ir Ir Si Ir Ir Si Ir H Ti H H Ti H H Ti H H Ti H H Ti H H Ti H H Ti H H Ti H H Ti H H Ti H H Ti H H Ti H H Ti H H Ti H H Ti H H Ti H H Ti H H Ti H H Ti H H Ti H H Ti H H Ti H H Ti H H Ti H H Ti H H Ti H H Ti H H Ti H H Ti H H Ti H H Ti H H Ti H H Ti H H Ti H H Ti H H Ti H H Ti H H Ti H H Ti H H Ti H", "substrate_atoms": 96, "positions_from_the_learned_potential_A": [[-10.93, 1.65, 7.05], [-10.93, 4.06, 7.2], [-8.94, 0.07, 7.81], [-8.95, 2.78, 8.54], [-10.94, 1.56, 9.39], [-10.93, 4.4, 9.62], [-8.95, 0.85, 10.66], [-8.95, 3.7, 10.89], [-10.93, 2.5, 11.68], [-10.94, 5.14, 12.4], [-8.95, 1.08, 13.16], [-8.95, 3.48, 13.37], [-10.94, 1.79, 14.5], [-10.94, 4.18, 14.7], [-8.95, 0.12, 15.47], [-8.94, 2.77, 16.18], [-10.98, 1.56, 16.98], [-10.96, 4.42, 17.18], [-8.96, 0.86, 18.21], [-8.95, 3.7, 18.43], [-10.94, 2.5, 19.29], [-10.89, 5.18, 20.0], [-8.98, 1.16, 20.7], [-8.96, 3.54, 20.87], [-6.96, 1.65, 7.05], [-6.96, 4.06, 7.2], [-4.97, 0.07, 7.81], [-4.97, 2.78, 8.54], [-6.96, 1.56, 9.39], [-6.96, 4.4, 9.62], [-4.97, 0.85, 10.66], [-4.97, 3.7, 10.89], [-6.96, 2.5, 11.68], [-6.96, 5.14, 12.4], [-4.97, 1.08, 13.16], [-4.97, 3.48, 13.37], [-6.96, 1.79, 14.5], [-6.96, 4.18, 14.7], [-4.97, 0.12, 15.47], [-4.96, 2.75, 16.23], [-6.92, 1.56, 17.0], [-6.94, 4.43, 17.19], [-4.93, 0.84, 18.37], [-4.97, 3.72, 18.51], [-6.96, 2.51, 19.29], [-7.05, 5.2, 19.99], [-5.24, 1.19, 20.83], [-5.04, 3.57, 20.98], [-2.98, 1.65, 7.05], [-2.98, 4.06, 7.2], [-0.99, 0.07, 7.81], [-0.99, 2.78, 8.54], [-2.98, 1.56, 9.39], [-2.98, 4.4, 9.62], [-0.99, 0.85, 10.66], [-0.99, 3.7, 10.89], [-2.98, 2.5, 11.68], [-2.98, 5.14, 12.4], [-0.99, 1.08, 13.16], [-0.99, 3.48, 13.37], [-2.98, 1.79, 14.5], [-2.98, 4.18, 14.7], [-0.99, 0.12, 15.47], [-1.0, 2.74, 16.18], [-2.97, 1.54, 17.0], [-2.99, 4.42, 17.18], [-1.0, 0.86, 18.32], [-1.0, 3.7, 18.37], [-3.02, 2.59, 19.36], [-3.03, 0.23, 20.65], [-0.92, 1.33, 20.63], [-0.98, 3.68, 20.76], [-14.91, 1.65, 7.05], [-14.91, 4.06, 7.2], [-12.92, 0.07, 7.81], [-12.92, 2.78, 8.54], [-14.91, 1.56, 9.39], [-14.91, 4.4, 9.62], [-12.92, 0.85, 10.66], [-12.92, 3.7, 10.89], [-14.91, 2.5, 11.68], [-14.91, 5.14, 12.4], [-12.92, 1.08, 13.16], [-12.92, 3.48, 13.37], [-14.91, 1.79, 14.5], [-14.91, 4.18, 14.7], [-12.92, 0.12, 15.47], [-12.95, 2.75, 16.22], [-14.93, 1.57, 17.04], [-14.92, 4.44, 17.18], [-12.96, 0.84, 18.33], [-12.92, 3.72, 18.49], [-14.86, 2.61, 19.35], [-14.8, 0.16, 20.44], [-12.71, 1.2, 20.8], [-12.89, 3.55, 20.98], [-7.37, 3.05, 31.35], [-7.37, 4.82, 30.56], [-7.37, 1.35, 29.98], [-7.36, 4.89, 28.72], [-7.36, 1.42, 28.07], [-7.36, 3.22, 27.45], [-7.39, 1.47, 26.18], [-7.38, 3.29, 25.57], [-7.37, 5.04, 24.89], [-7.38, 3.32, 23.68], [-5.77, 2.34, 23.25], [-7.34, 1.6, 22.59], [-8.96, 0.42, 31.35], [-8.96, 2.19, 30.56], [-8.96, 3.98, 29.98], [-8.96, 2.26, 28.72], [-8.95, 4.05, 28.07], [-8.96, 0.58, 27.45], [-8.97, 4.1, 26.18], [-8.97, 0.59, 25.52], [-8.97, 2.41, 25.01], [-8.96, 0.49, 23.62], [-7.32, 5.03, 22.64], [-8.96, 4.07, 22.51], [-10.55, 3.05, 31.35], [-10.55, 4.82, 30.56], [-10.55, 1.35, 29.98], [-10.55, 4.89, 28.72], [-10.55, 1.42, 28.07], [-10.55, 3.22, 27.45], [-10.55, 1.46, 26.18], [-10.56, 3.28, 25.57], [-10.56, 5.03, 24.87], [-10.56, 3.3, 23.67], [-8.97, 2.29, 23.14], [-10.59, 1.59, 22.59], [-12.14, 0.42, 31.35], [-12.14, 2.19, 30.56], [-12.14, 3.98, 29.98], [-12.14, 2.26, 28.72], [-12.14, 4.05, 28.07], [-12.14, 0.58, 27.45], [-12.16, 4.08, 26.19], [-12.13, 0.59, 25.57], [-12.17, 2.39, 25.06], [-12.13, 0.52, 23.69], [-10.6, 5.02, 22.67], [-12.2, 4.06, 22.51], [-13.73, 3.05, 31.35], [-13.73, 4.82, 30.56], [-13.73, 1.35, 29.98], [-13.73, 4.89, 28.72], [-13.73, 1.42, 28.07], [-13.73, 3.22, 27.45], [-13.74, 1.46, 26.18], [-13.78, 3.26, 25.57], [-13.76, 5.04, 24.92], [-13.8, 3.28, 23.7], [-12.17, 2.32, 23.21], [-13.75, 1.54, 22.89], [-15.32, 0.42, 31.35], [-15.32, 2.19, 30.56], [-15.32, 3.98, 29.98], [-15.32, 2.26, 28.72], [-15.32, 4.05, 28.07], [-15.32, 0.58, 27.45], [-15.34, 4.14, 26.17], [-15.34, 0.66, 25.53], [-15.32, 2.41, 24.79], [-15.39, 0.68, 23.61], [-13.79, 5.04, 22.99], [-15.34, 4.24, 22.44], [-1.0, 3.05, 31.35], [-1.01, 4.82, 30.56], [-1.01, 1.35, 29.98], [-1.0, 4.89, 28.72], [-1.0, 1.42, 28.07], [-1.0, 3.22, 27.45], [-0.98, 1.51, 26.17], [-0.98, 3.27, 25.5], [-1.01, 5.05, 24.86], [-0.9, 3.24, 23.6], [-15.3, 2.45, 22.67], [-0.99, 1.54, 22.51], [-2.59, 0.42, 31.35], [-2.6, 2.19, 30.56], [-2.6, 3.98, 29.98], [-2.59, 2.26, 28.72], [-2.59, 4.05, 28.07], [-2.59, 0.58, 27.45], [-2.55, 4.14, 26.17], [-2.56, 0.68, 25.55], [-2.58, 2.45, 24.9], [-2.55, 0.72, 23.63], [-1.05, 5.03, 22.92], [-2.62, 4.11, 23.09], [-4.19, 3.05, 31.35], [-4.19, 4.82, 30.56], [-4.19, 1.35, 29.98], [-4.18, 4.89, 28.72], [-4.18, 1.42, 28.07], [-4.18, 3.22, 27.45], [-4.18, 1.47, 26.18], [-4.14, 3.28, 25.59], [-4.15, 5.07, 24.96], [-4.27, 3.37, 23.73], [-2.92, 2.56, 22.05], [-4.11, 1.64, 23.27], [-5.78, 0.42, 31.35], [-5.78, 2.19, 30.56], [-5.78, 3.98, 29.98], [-5.77, 2.26, 28.72], [-5.77, 4.05, 28.07], [-5.77, 0.58, 27.45], [-5.77, 4.09, 26.19], [-5.81, 0.6, 25.59], [-5.77, 2.41, 25.09], [-5.83, 0.54, 23.71], [-4.15, 5.11, 23.04], [-5.74, 4.07, 22.51]], "relaxed_positions_A": [[-10.93, 1.65, 7.05], [-10.93, 4.06, 7.2], [-8.94, 0.07, 7.81], [-8.95, 2.78, 8.54], [-10.94, 1.56, 9.39], [-10.93, 4.4, 9.62], [-8.95, 0.85, 10.66], [-8.95, 3.7, 10.89], [-10.93, 2.5, 11.68], [-10.94, 5.14, 12.4], [-8.95, 1.08, 13.16], [-8.95, 3.48, 13.37], [-10.94, 1.79, 14.5], [-10.94, 4.18, 14.7], [-8.95, 0.12, 15.47], [-8.93, 2.77, 16.19], [-10.95, 1.56, 16.98], [-10.94, 4.4, 17.18], [-8.97, 0.86, 18.22], [-8.95, 3.69, 18.45], [-10.93, 2.5, 19.32], [-10.9, 5.16, 20.01], [-8.98, 1.14, 20.74], [-8.96, 3.54, 20.91], [-6.96, 1.65, 7.05], [-6.96, 4.06, 7.2], [-4.97, 0.07, 7.81], [-4.97, 2.78, 8.54], [-6.96, 1.56, 9.39], [-6.96, 4.4, 9.62], [-4.97, 0.85, 10.66], [-4.97, 3.7, 10.89], [-6.96, 2.5, 11.68], [-6.96, 5.14, 12.4], [-4.97, 1.08, 13.16], [-4.97, 3.48, 13.37], [-6.96, 1.79, 14.5], [-6.96, 4.18, 14.7], [-4.97, 0.12, 15.47], [-4.95, 2.74, 16.24], [-6.92, 1.55, 17.0], [-6.93, 4.42, 17.21], [-4.92, 0.85, 18.4], [-4.96, 3.72, 18.53], [-6.97, 2.51, 19.32], [-7.06, 5.18, 20.0], [-5.28, 1.16, 20.88], [-5.06, 3.56, 21.04], [-2.98, 1.65, 7.05], [-2.98, 4.06, 7.2], [-0.99, 0.07, 7.81], [-0.99, 2.78, 8.54], [-2.98, 1.56, 9.39], [-2.98, 4.4, 9.62], [-0.99, 0.85, 10.66], [-0.99, 3.7, 10.89], [-2.98, 2.5, 11.68], [-2.98, 5.14, 12.4], [-0.99, 1.08, 13.16], [-0.99, 3.48, 13.37], [-2.98, 1.79, 14.5], [-2.98, 4.18, 14.7], [-0.99, 0.12, 15.47], [-1.0, 2.76, 16.21], [-2.97, 1.54, 16.99], [-2.98, 4.44, 17.19], [-0.98, 0.9, 18.32], [-1.0, 3.75, 18.44], [-3.0, 2.61, 19.35], [-3.04, 0.24, 20.6], [-0.86, 1.27, 20.66], [-0.95, 3.63, 20.85], [-14.91, 1.65, 7.05], [-14.91, 4.06, 7.2], [-12.92, 0.07, 7.81], [-12.92, 2.78, 8.54], [-14.91, 1.56, 9.39], [-14.91, 4.4, 9.62], [-12.92, 0.85, 10.66], [-12.92, 3.7, 10.89], [-14.91, 2.5, 11.68], [-14.91, 5.14, 12.4], [-12.92, 1.08, 13.16], [-12.92, 3.48, 13.37], [-14.91, 1.79, 14.5], [-14.91, 4.18, 14.7], [-12.92, 0.12, 15.47], [-12.94, 2.76, 16.21], [-14.92, 1.58, 17.03], [-14.91, 4.43, 17.2], [-12.93, 0.85, 18.31], [-12.9, 3.73, 18.5], [-14.85, 2.62, 19.37], [-14.79, 0.08, 20.26], [-12.72, 1.16, 20.82], [-12.9, 3.54, 21.03], [-7.42, 3.02, 31.49], [-7.42, 4.79, 30.71], [-7.42, 1.32, 30.12], [-7.41, 4.86, 28.86], [-7.41, 1.39, 28.21], [-7.42, 3.19, 27.59], [-7.43, 1.44, 26.3], [-7.43, 3.26, 25.67], [-7.42, 5.01, 24.98], [-7.41, 3.28, 23.76], [-5.76, 2.31, 23.3], [-7.36, 1.59, 22.62], [-9.01, 0.39, 31.49], [-9.01, 2.16, 30.71], [-9.01, 3.95, 30.12], [-9.01, 2.23, 28.86], [-9.0, 4.03, 28.21], [-9.01, 0.55, 27.59], [-9.02, 4.07, 26.29], [-9.02, 0.57, 25.62], [-9.01, 2.38, 25.05], [-9.0, 0.48, 23.69], [-7.35, 5.05, 22.78], [-8.99, 4.08, 22.56], [-10.6, 3.02, 31.49], [-10.6, 4.79, 30.71], [-10.6, 1.32, 30.12], [-10.6, 4.86, 28.86], [-10.6, 1.39, 28.21], [-10.6, 3.19, 27.59], [-10.6, 1.43, 26.3], [-10.6, 3.24, 25.66], [-10.6, 5.0, 24.96], [-10.62, 3.26, 23.74], [-9.0, 2.28, 23.17], [-10.64, 1.57, 22.62], [-12.19, 0.39, 31.49], [-12.19, 2.16, 30.71], [-12.19, 3.95, 30.12], [-12.19, 2.23, 28.86], [-12.19, 4.03, 28.21], [-12.19, 0.55, 27.59], [-12.2, 4.06, 26.3], [-12.19, 0.56, 25.64], [-12.21, 2.37, 25.1], [-12.2, 0.48, 23.75], [-10.64, 5.03, 22.76], [-12.22, 4.02, 22.53], [-13.78, 3.02, 31.49], [-13.78, 4.79, 30.71], [-13.78, 1.32, 30.12], [-13.78, 4.86, 28.86], [-13.78, 1.39, 28.21], [-13.78, 3.19, 27.59], [-13.78, 1.44, 26.3], [-13.82, 3.24, 25.66], [-13.81, 5.02, 24.99], [-13.84, 3.25, 23.79], [-12.27, 2.27, 23.24], [-13.84, 1.52, 22.77], [-15.37, 0.39, 31.49], [-15.37, 2.16, 30.71], [-15.37, 3.95, 30.12], [-15.37, 2.23, 28.86], [-15.37, 4.03, 28.21], [-15.37, 0.55, 27.59], [-15.37, 4.12, 26.29], [-15.39, 0.66, 25.64], [-15.39, 2.4, 24.94], [-15.43, 0.64, 23.69], [-13.86, 5.02, 23.04], [-15.45, 4.19, 22.48], [-1.05, 3.02, 31.49], [-1.06, 4.79, 30.71], [-1.06, 1.32, 30.12], [-1.05, 4.86, 28.86], [-1.05, 1.39, 28.21], [-1.05, 3.19, 27.59], [-1.04, 1.49, 26.29], [-1.04, 3.29, 25.63], [-1.06, 5.07, 24.98], [-0.94, 3.3, 23.76], [-15.4, 2.45, 22.88], [-1.1, 1.56, 22.72], [-2.64, 0.39, 31.49], [-2.65, 2.16, 30.71], [-2.65, 3.95, 30.12], [-2.64, 2.23, 28.86], [-2.64, 4.03, 28.21], [-2.64, 0.55, 27.59], [-2.61, 4.12, 26.3], [-2.62, 0.67, 25.68], [-2.63, 2.43, 25.03], [-2.62, 0.68, 23.75], [-1.16, 5.03, 23.01], [-2.67, 4.02, 23.04], [-4.24, 3.02, 31.49], [-4.24, 4.79, 30.71], [-4.24, 1.32, 30.12], [-4.23, 4.86, 28.86], [-4.23, 1.39, 28.21], [-4.23, 3.19, 27.59], [-4.24, 1.46, 26.31], [-4.2, 3.27, 25.72], [-4.2, 5.05, 25.06], [-4.3, 3.33, 23.88], [-2.94, 2.46, 21.93], [-4.11, 1.6, 23.18], [-5.83, 0.39, 31.49], [-5.83, 2.16, 30.71], [-5.83, 3.95, 30.12], [-5.82, 2.23, 28.86], [-5.82, 4.03, 28.21], [-5.82, 0.55, 27.59], [-5.83, 4.08, 26.31], [-5.84, 0.59, 25.67], [-5.82, 2.39, 25.14], [-5.83, 0.51, 23.78], [-4.15, 5.07, 23.12], [-5.78, 4.04, 22.53]], "largest_force_eV_per_A": 0.056}, "notes_on_the_results": {"warnings": ["The joined cell has rearranged, moving an atom of Ti in TiH₂ by 1.3 Å, and another search could end elsewhere.", "The crystals have begun to react or mix, and the values include that. These atoms have lost at least half of their shortest bonds to their own crystal, and are bonded to the other: 1 Ti of TiH₂ (from H to Ir)."]}, "run_times": ["structure search with the learned potential PET-MAD and D3 (216 atoms): 522 s on 16 vCPUs (AMD EPYC).", "r²SCAN+rVV10 relaxation of a slab in our DFT code, 3 runs (96 to 216 atoms): 146 to 1,709 s each on 16 vCPUs (Intel Xeon).", "r²SCAN+rVV10 single point of a slab in our DFT code, 3 runs (96 to 216 atoms): 62 to 286 s each on 16 vCPUs (AMD EPYC, Intel Xeon)."]}